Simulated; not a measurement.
{"formula": "La2Pt4ZnAl3", "space_group": "P-4m2", "property": "plasma frequency and Fermi velocity", "method": {"name": "r²SCAN", "program": "The DFT code and BoltzTraP2 26.3.1", "known_error": "In our tests on 28 metals, its plasma frequencies missed the measured ones by 13% in the median and were mostly too high, most of all in the magnets Fe and FeSn, at 1.7 and 2.6 times the measured."}, "notes": ["BoltzTraP2 interpolated the bands from 270 irreducible k-points. The sums over the Fermi surface are at 300 K, without spin–orbit coupling. The plasma frequency is Drude's, unscreened. All electrons are taken to have one mean free path λ, which isn't calculated. Correlations that make electrons heavier are left out."], "structure": {"cell": {"a": 4.368, "c": 10.216}, "sites": [["La", "2g", 0, 0.5, 0.2508], ["Pt", "1a", 0, 0, 0], ["Pt", "1b", 0.5, 0.5, 0], ["Pt", "2g", 0, 0.5, 0.6335], ["Zn", "1c", 0.5, 0.5, 0.5], ["Al", "1d", 0, 0, 0.5], ["Al", "2g", 0, 0.5, 0.8782]], "relaxed_in": "r²SCAN", "starting_structure": "a calculated one from the Alexandria database"}, "values": {"plasma_frequency_eV": 4.28, "rms_fermi_velocity_1e5_m_per_s": 4.28, "resistivity_times_mean_free_path_1e-16_ohm_m2": 12.7, "lowest_plasma_frequency_eV": 2.73, "highest_plasma_frequency_eV": 4.87, "resistivity_times_mean_free_path_along_best_axis_1e-16_ohm_m2": 9.68, "resistivity_times_mean_free_path_along_worst_axis_1e-16_ohm_m2": 32.7}, "ground_state": {"method": "r²SCAN", "program": "dft", "energy_above_hull_meV_per_atom": 15, "magnetic_order": "none"}, "notes_on_the_results": {"notes": ["The plasma frequency is 4.87 eV in the ab plane and 2.73 along c, with a root mean square of 4.28. On their own k-mesh, these sums have 0.74 states per eV and atom at the Fermi level.", "The resistivity times λ is 9.68 × 10⁻¹⁶ Ω m² in the ab plane and 32.7 along c, with a harmonic mean of 12.7."]}, "run_times": {"this_property": ["r²SCAN single point with band energies (10 atoms, 256 k-points, bands at 50 k-points): 25 s on 4 vCPUs (AMD EPYC).", "r²SCAN single point with band energies, 4 runs (10 atoms, 256 k-points): from 12 s (bands at 115 k-points) to 29 s (bands at 320 k-points) on 16 vCPUs (AMD EPYC), summing to 82 s.", "BoltzTraP2, band interpolation and Boltzmann transport, 3 runs (10 atoms): from 5 s (8 bands, 50 irreducible k-points) to 5 s (9 bands, 270 irreducible k-points) on 4 vCPUs (AMD EPYC), summing to 15 s.", "Together these used 25 vCPU-minutes."]}}